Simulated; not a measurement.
{"formula": "Ba2HfTiS6", "space_group": "R-3m", "property": "spin–orbit splittings at the band edges", "method": {"name": "r²SCAN with spin–orbit coupling", "program": "dft", "known_error": "In our tests on 11 semiconductors with no atom heavier than tellurium, r²SCAN's split-off energies were typically 5% under the measured ones (in Carrier and Wei, arXiv:cond-mat/0403409), while its gaps are usually too narrow, and its spin splittings have had only one test against measurement (Sakano et al., arXiv:1205.3005)."}, "notes": ["The bands, and so the gap, were made self-consistent with spin–orbit coupling, with no atom moved.", "The crystal has an inversion, which with time reversal keeps every level twofold, so no band's spins are split."], "caution": "The crystal's structure or ground state is in some doubt; see the notes after the results.", "structure": {"cell": {"a": 6.917, "c": 34.956}, "sites": [["Ba", "6c", 0, 0, 0.1266], ["Ba", "6c", 0, 0, 0.2915], ["Hf", "6c", 0, 0, 0.4128], ["Ti", "3a", 0, 0, 0], ["Ti", "3b", 0, 0, 0.5], ["S", "18h", 0.1625, 0.8375, 0.0399], ["S", "18h", 0.1643, 0.8357, 0.4585]], "relaxed_in": "r²SCAN", "starting_structure": "a calculated one from the Alexandria database"}, "values": {"r²SCAN_gap_without_the_coupling_eV": 0.21, "r²SCAN_gap_with_the_coupling_eV": 0.21, "valence_top_at": "Γ", "conduction_bottom_at": "Γ", "valence_spin_splitting_meV": 0, "valence_spin_splitting_coefficient_α_eV_Å": 0, "conduction_spin_splitting_meV": 0, "conduction_spin_splitting_coefficient_α_eV_Å": 0}, "ground_state": {"method": "r²SCAN", "program": "dft", "energy_above_hull_meV_per_atom": 36, "magnetic_order": "none"}, "notes_on_the_results": {"notes": ["Without the coupling, neither edge is a threefold level that lies clear of the other bands, so no split-off energy is given.", "The remaining notes are on the crystal's structure and ground state.", "In r²SCAN, a gap as narrow as this crystal's is often half the real one, or less."]}, "run_times": {"this_property": ["r²SCAN+SOC single point with band energies (20 atoms, 32 k-points, with a search for the band edges over many further k-points): 21 s on 16 vCPUs (AMD EPYC)."]}}